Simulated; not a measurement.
{"material": "amorphous Si₉₁Sr₉ oxynitride with 67% N", "nominal_atomic_percent": {"N": 39.44, "O": 19.42, "Si": 37.44, "Sr": 3.7}, "how_its_cells_were_made": "The learned potential PET-MAD-S 1.6 cooled 6 melts of about 101 atoms (starting temperature 3900 to 4300 K) at 86 to 95 K/ps, with its pressure corrected to DFT's, to 45% of their starting temperature, and then to 300 K in a few ps. VASP, in r²SCAN+rVV10 without spin, then relaxed each glass's atoms and volume at 0 K. Springs kept the hot anions from pairing. So fast a quench leaves more disorder than a real glass has, and the composition may really crystallise or unmix.", "cell": "Number 1 of 6. One cell's values scatter about the glass's.", "atoms_in_the_cell": {"N": 40, "O": 20, "Si": 38, "Sr": 4}, "structure": {"method": "A learned potential's quench, last relaxed in r²SCAN+rVV10 by our DFT code.", "cubic_cell_side_angstrom": 10.998, "positions_angstrom": {"N": [[2.91, 4.73, 9.41], [10.06, 2.39, 6.16], [0.57, 9.39, 8.77], [4.94, 4.07, 10.76], [0.42, 6.33, 3.21], [7.8, 4.01, 2.13], [6.77, 6.49, 0.64], [7.23, 1.72, 6.65], [0.16, 4.72, 7.54], [7.79, 7.64, 8.16], [1.03, 3.97, 4.97], [5.86, 8.56, 9.94], [9.68, 5.86, 9.73], [0.38, 8.85, 5.88], [5.8, 10.98, 10.8], [2.46, 1.27, 4.74], [4.32, 1.36, 6.82], [7.96, 3.86, 5.14], [9.46, 6.05, 4.72], [3.08, 3.35, 3.02], [9.68, 8.82, 3.62], [7.44, 10.49, 8.5], [4.88, 3.61, 7.72], [4.16, 5.93, 4.08], [10.88, 0.2, 4.23], [0.2, 3.66, 9.86], [5.67, 6.0, 8.84], [5.6, 10.73, 2.74], [8.57, 1.64, 3.75], [9.09, 10.73, 5.89], [6.57, 6.2, 5.96], [2.11, 10.03, 2.99], [8.92, 6.76, 1.93], [8.56, 8.46, 10.46], [8.63, 3.58, 8.27], [3.17, 5.51, 1.46], [1.91, 2.92, 7.46], [6.35, 2.01, 9.09], [3.41, 9.97, 9.21], [5.68, 8.36, 4.36]], "O": [[7.19, 8.9, 1.87], [2.21, 7.96, 1.39], [3.85, 9.91, 5.63], [5.33, 8.17, 7.04], [3.9, 9.74, 0.79], [3.64, 3.53, 5.47], [10.13, 3.88, 3.22], [1.41, 10.18, 0.22], [6.96, 6.06, 3.61], [8.32, 1.39, 10.34], [5.4, 4.28, 2.27], [1.28, 1.54, 2.34], [4.76, 7.85, 2.1], [3.76, 1.26, 1.33], [2.27, 3.22, 0.52], [7.43, 3.85, 10.74], [1.86, 10.93, 6.94], [6.21, 2.0, 1.44], [6.38, 10.39, 5.99], [4.07, 7.05, 10.68]], "Si": [[6.33, 6.91, 7.49], [1.85, 9.89, 9.67], [8.94, 7.2, 9.34], [5.59, 6.63, 4.51], [5.28, 0.62, 1.33], [4.64, 9.77, 10.3], [2.61, 2.29, 1.78], [8.6, 3.3, 3.48], [6.26, 3.59, 0.97], [10.08, 4.47, 8.85], [8.48, 2.98, 6.61], [3.28, 4.43, 0.08], [3.16, 0.34, 6.06], [4.7, 4.58, 9.1], [7.79, 2.83, 9.58], [10.25, 9.67, 4.94], [1.43, 4.02, 8.76], [6.97, 0.61, 9.76], [5.73, 2.1, 7.56], [5.73, 9.06, 2.74], [9.9, 7.18, 3.39], [7.56, 5.67, 2.02], [2.42, 3.03, 4.52], [2.37, 9.62, 1.43], [3.52, 2.94, 6.96], [0.88, 9.67, 7.19], [5.65, 6.9, 10.33], [9.68, 1.14, 4.98], [5.32, 9.21, 5.78], [7.67, 0.0, 6.79], [0.47, 3.42, 6.5], [7.89, 5.55, 5.06], [3.58, 7.13, 1.22], [10.88, 5.04, 4.15], [7.92, 7.78, 0.93], [1.44, 0.42, 3.57], [3.96, 4.83, 2.83], [7.34, 8.96, 9.22]], "Sr": [[10.89, 5.02, 0.93], [8.98, 10.81, 2.08], [5.9, 1.78, 4.21], [2.18, 7.81, 4.24]]}}, "density": {"method": "The volume that VASP's r²SCAN+rVV10 gave after the learned potential's quench.", "known_error": "It was 4% from the measured density (root mean square) in 45 oxide glasses and dense films.", "g_per_cm3": 2.87}, "thermal_conductivity": {"method": "Calculated by the harmonic theory of Allen and Feldman, in r²SCAN+rVV10 without spin, by our plane-wave PAW DFT code. That relaxed the cell's atoms again at its volume, to 0.003 eV/Å, and found its force constants by perturbation theory, at 500 eV and Γ. They were interpolated to 4×4×4 wavevectors, with the long-ranged forces of the Born charges. A mode's diffusivity sums its couplings to the others by the heat flux, and we gave that sum's delta function a Gaussian's standard deviation of 1.6 meV, which is four spacings of the lower half of the modes. The modes have Bose–Einstein statistics, and the structure is frozen at every temperature. Anharmonicity, the long free paths of sound waves, any electrons' heat and a film's interfaces are left out.", "known_error": "It usually reads low, and it failed its check on films. For about 55 bulk oxide glasses at room temperature, it gave a median 0.8 of the measured value, and 0.65 to 1.1 for eight in ten. About a quarter of those were measured as diffusivities, which we multiplied by our own heat capacities. For 19 oxide and nitride films the median was 0.8 too, but that range was 0.5 to 1.6, and it predicted the changes between one laboratory's films no better than assuming none. In–Zn and In–Ga–Zn oxides read 0.45 to 0.75, and no oxide of Hf or Zr could be checked. Other temperatures are nearly unchecked, and the cold values can be much lower still, as Si₃N₄'s was at 100 K.", "at_300_k_w_per_m_k": 0.939, "along_x_y_and_z_at_300_k_w_per_m_k": [0.776, 1.04, 1.0], "by_temperature_w_per_m_k": {"100 K": 0.366, "150 K": 0.572, "200 K": 0.73, "250 K": 0.848, "300 K": 0.939, "400 K": 1.06, "500 K": 1.14, "600 K": 1.19}}, "dielectric_response": {"method": "Perturbation theory in r²SCAN+rVV10 by our DFT code, on a shifted 2×2×2 mesh, with the ions' part from the harmonic modes at Γ. One soft mode can dominate that part in a cell.", "known_error": "These weren't themselves checked against measurements. In 356 oxide cells both constants were a median 2% above those of a method in VASP, whose static constant erred by about 25% against measured oxides. That one was 1.6 to 1.8 times too high for five of nine films with much La or Zr, and only 0.4 to 0.6 of the four highest measured constants, those of Nb₂O₅, SrTa₂O₆, LaLuO₃ and a bismuth borate.", "electronic_dielectric_constant": 3.31, "static_dielectric_constant": 8.35, "mean_born_charges_e": {"N": -2.24, "O": -1.91, "Si": 3.1, "Sr": 2.52}}, "run_times": ["r²SCAN+rVV10 relaxation, perturbation theory with a field and Allen–Feldman sums in our DFT code (102 atoms): 402 s on 16 vCPUs (AMD EPYC)."]}